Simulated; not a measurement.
{"formula": "CuPtSbS2", "space_group": "Cmc2_1", "property": "plasma frequency and Fermi velocity", "method": {"name": "r²SCAN", "program": "The DFT code and BoltzTraP2 26.3.1", "known_error": "In our tests on 28 metals, its plasma frequencies missed the measured ones by 13% in the median and were mostly too high, most of all in the magnets Fe and FeSn, at 1.7 and 2.6 times the measured."}, "notes": ["BoltzTraP2 interpolated the bands from 1224 irreducible k-points. The sums over the Fermi surface are at 300 K, without spin–orbit coupling. The plasma frequency is Drude's, unscreened. All electrons are taken to have one mean free path λ, which isn't calculated. Correlations that make electrons heavier are left out.", "The remaining notes are on the crystal's structure and ground state.", "r²SCAN puts Cu's and Ag's filled d levels too high, so such a compound's gap is typically 0.6 to 1.1 eV too narrow, and can close."], "caution": "Some of these results are doubtful; see the notes after them.", "values": {"plasma_frequency_eV": 0.6, "rms_fermi_velocity_1e5_m_per_s": 2.27, "resistivity_times_mean_free_path_1e-16_ohm_m2": 333, "lowest_plasma_frequency_eV": 0.52, "highest_plasma_frequency_eV": 0.66, "resistivity_times_mean_free_path_along_best_axis_1e-16_ohm_m2": 281, "resistivity_times_mean_free_path_along_worst_axis_1e-16_ohm_m2": 422}, "structure": {"cell": {"a": 3.895, "b": 16.112, "c": 6.098}, "sites": [["Cu", "4a", 0, 0.0511, 0], ["Pt", "4a", 0, 0.3305, 0.012], ["Sb", "4a", 0, 0.2674, 0.4019], ["S", "4a", 0, 0.0792, 0.6331], ["S", "4a", 0, 0.3902, 0.6425]], "relaxed_in": "r²SCAN", "starting_structure": "a calculated one, made by putting other elements into a structure from the Materials Project or the Crystallography Open Database and relaxing it with the learned potential PET-OMat"}, "ground_state": {"method": "r²SCAN", "program": "dft", "energy_above_hull_meV_per_atom": 0, "magnetic_order": "none"}, "notes_on_the_results": {"notes": ["The plasma frequency is 0.66 eV along a, 0.62 along c and 0.52 along b, with a root mean square of 0.60. On their own k-mesh, these sums have 0.051 states per eV and atom at the Fermi level.", "The resistivity times λ is 281 × 10⁻¹⁶ Ω m² along a, 325 along c and 422 along b, with a harmonic mean of 333.", "In this method it has few carriers, whose number rests on a slight overlap of the bands, so these figures are only rough."]}, "run_times": {"this_property": ["r²SCAN single point with band energies, 7 runs (10 atoms, 240 k-points): from 14 s (bands at 80 k-points) to 44 s (bands at 1,224 k-points) on 16 vCPUs (AMD EPYC), summing to 2.6 min.", "BoltzTraP2, band interpolation and Boltzmann transport, 4 runs (10 atoms, 6 bands): from 3 s (80 irreducible k-points) to 10 s (1,224 irreducible k-points) on 4 vCPUs (AMD EPYC), summing to 20 s.", "Together these used 43 vCPU-minutes."]}}